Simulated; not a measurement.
{"formula": "C11H9Br3Cu2N2O2", "space_group": "P-1", "property": "electric field gradients and quadrupole couplings", "method": {"name": "r²SCAN+rVV10", "program": "dft", "known_error": "In our tests on 74 crystals, none a known magnet or with a U, 83 quadrupole couplings lay typically 10% from the measured ones, but small ones can be far off, and in four salts with nearly degenerate d orbitals Fe's Mössbauer splittings were mostly 1.6 to 3 times too large."}, "notes": ["The gradients are for atoms at rest. Vzz is the tensor's principal value of largest size. A coupling is the size of eQVzz/h, for the isotope's tabulated quadrupole moment Q (Stone, IAEA, INDC(NDS)-0833, 2021). A site's number counts its element's sites in the structure's order.", "The gradients are those of the magnetic state, whose order, uneven filling of the orbitals or slight distortion can give a site a gradient or an asymmetry that the structure's symmetry forbids. Where it makes a site's atoms differ, the largest is given. An NQR line leaves out the hyperfine field of that order, which would split it.", "Our tests had no ²H, and no ¹⁴N in a molecule. Where water or a CH₃, NH₃ or NH₄ group turns, a measured coupling is an average, and can be far smaller.", "The remaining notes are on the crystal's structure and ground state.", "r²SCAN binds monovalent Cu in oxides too weakly against divalent Cu and the metal, by about 0.1 eV for each Cu atom in our test against measurement. So it makes Cu₂O unstable against CuO and Cu, though the real one is stable. r²SCAN binds monovalent Cu in halides too weakly against divalent Cu and the metal, by 0.3 to 0.5 eV for each Cu atom in our tests against measurement. So it makes the real CuCl, CuBr and CuI unstable, and halides with less Cu too stable.", "Without a U, the gap in r²SCAN+rVV10 of a compound with moments on an open d shell can be several times too narrow.", "r²SCAN+rVV10 can choose the wrong magnetic order, or give one to a crystal that really has none."], "caution": "Some of these results are doubtful; see the notes after them.", "structure": {"cell": {"a": 8.773, "b": 9.596, "c": 10.014, "alpha": 73.37, "beta": 70.52, "gamma": 63.53}, "sites": [["N", "2i", 0.0791, 0.2625, 0.3442], ["N", "2i", 0.3821, 0.8765, 0.867], ["H", "2i", 0.0708, 0.2911, 0.68], ["H", "2i", 0.0824, 0.7335, 0.0807], ["H", "2i", 0.1749, 0.6998, 0.6413], ["H", "2i", 0.1761, 0.9546, 0.0389], ["H", "2i", 0.2395, 0.532, 0.3119], ["H", "2i", 0.2522, 0.5269, 0.921], ["H", "2i", 0.2849, 0.4074, 0.6564], ["H", "2i", 0.4961, 0.5625, 0.7175], ["H", "2i", 0.5023, 0.1293, 0.4976], ["Cu", "2i", 0.1729, 0.0315, 0.3589], ["Cu", "2i", 0.4657, 0.0481, 0.8206], ["C", "2i", 0.0283, 0.4168, 0.6758], ["C", "2i", 0.0888, 0.6421, 0.6527], ["C", "2i", 0.1477, 0.4808, 0.6621], ["C", "2i", 0.1456, 0.4839, 0.3205], ["C", "2i", 0.1957, 0.3227, 0.3318], ["C", "2i", 0.1953, 0.7386, 0.9957], ["C", "2i", 0.2454, 0.8628, 0.9726], ["C", "2i", 0.2883, 0.6258, 0.906], ["C", "2i", 0.3796, 0.2009, 0.3443], ["C", "2i", 0.4268, 0.6434, 0.7941], ["C", "2i", 0.472, 0.7695, 0.7782], ["O", "2i", 0.3904, 0.0499, 0.3488], ["O", "2i", 0.3951, 0.2142, 0.4751], ["Br", "2i", 0.0746, 0.9995, 0.6582], ["Br", "2i", 0.2665, 0.1968, 0.0018], ["Br", "2i", 0.3799, 0.7719, 0.2956]], "relaxed_in": "r²SCAN+rVV10", "starting_structure": "a measured one from the Crystallography Open Database"}, "values": {"sites": {"N1": {"Vzz_1e21_V_per_m2": -5.48, "asymmetry": 0.07, "isotope": "14N", "quadrupole_coupling_size_MHz": 2.71, "highest_NQR_line_MHz": 2.08}, "N2": {"Vzz_1e21_V_per_m2": -5.11, "asymmetry": 0.01, "isotope": "14N", "quadrupole_coupling_size_MHz": 2.53, "highest_NQR_line_MHz": 1.9}, "H1": {"Vzz_1e21_V_per_m2": 2.75, "asymmetry": 0.03, "isotope": "2H", "quadrupole_coupling_size_MHz": 0.19, "highest_NQR_line_MHz": 0.144}, "H2": {"Vzz_1e21_V_per_m2": 2.91, "asymmetry": 0.06, "isotope": "2H", "quadrupole_coupling_size_MHz": 0.201, "highest_NQR_line_MHz": 0.154}, "H3": {"Vzz_1e21_V_per_m2": 2.76, "asymmetry": 0.08, "isotope": "2H", "quadrupole_coupling_size_MHz": 0.191, "highest_NQR_line_MHz": 0.147}, "H4": {"Vzz_1e21_V_per_m2": 2.73, "asymmetry": 0.07, "isotope": "2H", "quadrupole_coupling_size_MHz": 0.189, "highest_NQR_line_MHz": 0.145}, "H5": {"Vzz_1e21_V_per_m2": 2.89, "asymmetry": 0.07, "isotope": "2H", "quadrupole_coupling_size_MHz": 0.2, "highest_NQR_line_MHz": 0.153}, "H6": {"Vzz_1e21_V_per_m2": 2.76, "asymmetry": 0.04, "isotope": "2H", "quadrupole_coupling_size_MHz": 0.191, "highest_NQR_line_MHz": 0.145}, "H7": {"Vzz_1e21_V_per_m2": 2.84, "asymmetry": 0.06, "isotope": "2H", "quadrupole_coupling_size_MHz": 0.196, "highest_NQR_line_MHz": 0.15}, "H8": {"Vzz_1e21_V_per_m2": 2.87, "asymmetry": 0.06, "isotope": "2H", "quadrupole_coupling_size_MHz": 0.199, "highest_NQR_line_MHz": 0.152}, "H9": {"Vzz_1e21_V_per_m2": 3.77, "asymmetry": 0.15, "isotope": "2H", "quadrupole_coupling_size_MHz": 0.261, "highest_NQR_line_MHz": 0.205}, "Cu1": {"Vzz_1e21_V_per_m2": -11.3, "asymmetry": 0.33, "Vzz_axis": "at 86° to its shortest bond (to O)", "isotope": "63Cu", "quadrupole_coupling_size_MHz": 60.2, "highest_NQR_line_MHz": 30.7}, "Cu2": {"Vzz_1e21_V_per_m2": -7.58, "asymmetry": 0.23, "Vzz_axis": "at 83° to its shortest bond (to O)", "isotope": "63Cu", "quadrupole_coupling_size_MHz": 40.3, "highest_NQR_line_MHz": 20.4}, "C1": {"Vzz_1e21_V_per_m2": 4.06, "asymmetry": 0.05}, "C2": {"Vzz_1e21_V_per_m2": -3.11, "asymmetry": 0.96}, "C3": {"Vzz_1e21_V_per_m2": 3.34, "asymmetry": 0.08}, "C4": {"Vzz_1e21_V_per_m2": 2.85, "asymmetry": 0.17}, "C5": {"Vzz_1e21_V_per_m2": 2.3, "asymmetry": 0.95}, "C6": {"Vzz_1e21_V_per_m2": 3.17, "asymmetry": 0.05}, "C7": {"Vzz_1e21_V_per_m2": -3.23, "asymmetry": 1.0}, "C8": {"Vzz_1e21_V_per_m2": 4.05, "asymmetry": 0.05}, "C9": {"Vzz_1e21_V_per_m2": -2.58, "asymmetry": 0.76}, "C10": {"Vzz_1e21_V_per_m2": 2.81, "asymmetry": 0.17}, "C11": {"Vzz_1e21_V_per_m2": 2.38, "asymmetry": 0.92}, "O1": {"Vzz_1e21_V_per_m2": 13.7, "asymmetry": 0.29, "isotope": "17O", "quadrupole_coupling_size_MHz": 8.47, "highest_NQR_line_MHz": 2.5}, "O2": {"Vzz_1e21_V_per_m2": 16.4, "asymmetry": 0.99, "isotope": "17O", "quadrupole_coupling_size_MHz": 10.2, "highest_NQR_line_MHz": 2.69}, "Br1": {"Vzz_1e21_V_per_m2": 26.6, "asymmetry": 0.53, "isotope": "79Br", "quadrupole_coupling_size_MHz": 199, "highest_NQR_line_MHz": 104}, "Br2": {"Vzz_1e21_V_per_m2": 28.1, "asymmetry": 0.42, "isotope": "79Br", "quadrupole_coupling_size_MHz": 210, "highest_NQR_line_MHz": 108}, "Br3": {"Vzz_1e21_V_per_m2": -25.1, "asymmetry": 0.26, "isotope": "79Br", "quadrupole_coupling_size_MHz": 187, "highest_NQR_line_MHz": 94.7}}}, "ground_state": {"method": "r²SCAN+rVV10", "program": "dft", "energy_above_hull_meV_per_atom": 237, "magnetic_order": "ferromagnetic", "kind_of_order_is_decided_in_this_method": false}, "notes_on_the_results": {"notes": ["By Löwdin's projections, Cu1's d orbitals hold 9.39 electrons, and dxy + dx²−y² − (dxz + dyz)/2 − dz² is −0.52, with z along the axis of Vzz; Cu2's d orbitals hold 9.40 electrons, and dxy + dx²−y² − (dxz + dyz)/2 − dz² is −0.50, with z along the axis of Vzz. These counts move charge from anions to cations, so they compare only between sites with like neighbours, and to about 0.03 electron. A positive imbalance makes Vzz more positive, but uneven p orbitals, which aren't counted, often outweigh it.", "Where the asymmetry is near 1, Vzz's sign and axis say little.", "The remaining notes are on the crystal's structure and ground state.", "The magnetic order is undecided, since the lowest states are too close to rank with confidence.", "The gap depends on the order: in r²SCAN+rVV10 and on the same k-points, another state, with opposed spins and no net moment, has a gap that is 0.11 eV wider."]}, "run_times": {"this_property": ["r²SCAN+rVV10 single point with electric field gradients (58 atoms, 80 k-points, spin-polarised): 2.7 min on 16 vCPUs (Intel Xeon).", "r²SCAN+rVV10 single point (58 atoms, 80 k-points, spin-polarised): 5.4 min on 16 vCPUs (Intel Xeon).", "Together these used 2.2 vCPU-hours."]}}